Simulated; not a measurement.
{"formula": "CsDyMo2O8", "space_group": "P2/c", "property": "orbital make-up of the electronic states", "method": {"name": "r²SCAN, with Löwdin's projections of the states", "program": "our DFT code", "known_error": "In our tests on 61 crystals, our DFT code and VASP agreed within 0.05 eV on a centre and 1 point on a share nine times in ten, but another choice of orbitals often changes a share by 10 to 60% of itself, and typically moves a centre by 0.1 eV, or by 0.3 for an early metal's d and 0.7 for a metal's p."}, "notes": ["Our DFT code projects the states on free atoms' orbitals, made orthogonal by Löwdin's method, and our own script averages over energy, so counts and shares are approximate.", "A shell's centre is the mean energy of the middle 80% of its filled states, over all its element's atoms, and its marks are the means around their 10% and 90% points. Its count includes its share of the bonds, so a formally empty shell has one too.", "What a shell has below the lowest energy that is counted, as in the 2s bands of N, O and F, is left out, so its count can be short.", "Energies are from the valence-band top, and states are counted down to −12 eV, or −17 for Cs 5p. A shell may have gaps between its marks, so its centre is a mean and needn't be a level. Weight in a distant band can pull a mark far out, and the centre too.", "The shares of the highest filled and the lowest empty state are means over any states that are degenerate with them. Those within 0.3 eV can differ, since a flatter band nearby can outweigh that state.", "The rest of the states lies in shells that aren't named, such as most elements' outer s, or in no orbital, as between the atoms. Most metals' empty p shells aren't projected on, so their neighbours' counts and shares take in part of that weight.", "The empty d shell of Cs isn't projected on, so the other atoms' shares take in part of that weight.", "The d shell of Dy is wide enough to take in part of the neighbours' states, so its weight in the filled states can be too high.", "These states are calculated without spin–orbit coupling, which would split Cs 5p.", "The remaining notes are on the crystal's structure and ground state.", "Dy is calculated as trivalent, with its 4f electrons held in the core, so their moment and levels are left out. Its PAW file is pslibrary's, regenerated with an added f projector that was set by agreement with VASP.", "The gap in r²SCAN is usually too narrow, but the 4f levels that are left out, above all Pr's and Tb's, can really lie inside a wide gap, and make the real one narrower still."], "structure": {"cell": {"a": 9.664, "b": 5.029, "c": 7.977, "beta": 93.07}, "sites": [["Cs", "2e", 0, 0.062, 0.25], ["Dy", "2f", 0.5, 0.9987, 0.25], ["Mo", "4g", 0.3066, 0.479, 0.4871], ["O", "4g", 0.1423, 0.3879, 0.9741], ["O", "4g", 0.3162, 0.2596, 0.3132], ["O", "4g", 0.3161, 0.2635, 0.6639], ["O", "4g", 0.4343, 0.2494, 0.9958]], "relaxed_in": "r²SCAN", "starting_structure": "a calculated one from the Materials Project"}, "values": {"filled_shells": {"Cs 5p": {"electrons_per_atom": 6.0, "centre_eV": -5.95, "lower_mark_eV": -6.3, "upper_mark_eV": -5.0}, "Dy 5d": {"electrons_per_atom": 1.1, "centre_eV": -2.97, "lower_mark_eV": -4.5, "upper_mark_eV": -1.0}, "Mo 4d": {"electrons_per_atom": 3.4, "centre_eV": -3.74, "lower_mark_eV": -4.5, "upper_mark_eV": -2.6}, "O 2p": {"electrons_per_atom": 4.8, "centre_eV": -2.03, "lower_mark_eV": -4.2, "upper_mark_eV": -0.5}}, "shares_within_0.3_eV_of_the_valence_band_top_percent": {"O 2p": 97, "Dy 5d": 1, "Mo 4d": 1, "the rest": 2}, "shares_within_0.3_eV_of_the_conduction_band_bottom_percent": {"Mo 4d": 57, "O 2p": 31, "Dy 5d": 6, "the rest": 7}, "shares_of_the_highest_filled_state_percent": {"O 2p": 98, "the rest": 2}, "shares_of_the_lowest_empty_state_percent": {"Mo 4d": 57, "O 2p": 26, "Dy 5d": 12, "the rest": 5}}, "ground_state": {"method": "r²SCAN", "program": "our DFT code", "energy_above_hull_meV_per_atom": 0, "magnetic_order_without_4f_moments": "none"}, "notes_on_the_results": {"notes": ["The highest energy at which Cs 5p holds most of the states is −5.56 eV, and the next band begins 0.55 eV above that."]}, "run_times": {"this_property": ["Our DFT code, r²SCAN single point with density of states (24 atoms, 60 k-points, 462-point k-mesh for the density of states): 45 s on 16 vCPUs (AMD EPYC)."]}}